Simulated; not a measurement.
{"formula": "Hf5FeSn3", "space_group": "P6_3/mcm", "property": "Mössbauer parameters", "of": {"nucleus": "119Sn"}, "method": {"name": "r²SCAN", "program": "dft", "known_error": "In our tests its isomer shifts missed 27 measured ones by 0.12 mm/s on average, and its splittings were typically a quarter off, and too large for tin(II)."}, "notes": ["The parameters are for atoms at rest. Velocities are for the γ ray of 23.87 keV. The splitting has the sign of eQVzz, for the excited level's tabulated quadrupole moment Q of −132 mb (Stone, IAEA, INDC(NDS)-0833, 2021).", "The hyperfine field rests on the calculated magnetic order, leaves out its orbital and dipolar parts, and isn't given as a value. At Sb in Pd₂MnSb it was 15% too large (Phys. Rev. C 13, OSTI 7362589).", "The isomer shift is against CaSnO₃ or SnO₂, from the density at the nucleus by a straight line that is fitted to the measured shifts of 27 sites. How well it ranks similar crystals hasn't been tested.", "Spin–orbit coupling is left out, which can move the gradients at and beside Hf and Sn. In our tests it moved some heavy elements' by next to nothing, and Bi's in Bi₂Se₃ by over half.", "The gradients are those of the magnetic state, whose order, uneven filling of the orbitals or slight distortion can give a site a gradient or an asymmetry that the structure's symmetry forbids.", "The remaining notes are on the crystal's structure and ground state.", "r²SCAN puts the magnetic metals Cr, Fe and Co too low in energy beside many of their compounds, so one that has been made can seem unstable, most of all where that element is among its competing phases.", "r²SCAN can give a metal moments that are too large, or that the real one lacks, and can choose the wrong order."], "structure": {"cell": {"a": 8.571, "c": 5.783}, "sites": [["Hf", "4d", "1/3", "2/3", 0], ["Hf", "6g", 0.2568, 0, 0.25], ["Fe", "2b", 0, 0, 0], ["Sn", "6g", 0.6101, 0, 0.25]], "relaxed_in": "r²SCAN", "starting_structure": "a calculated one from the Open Quantum Materials Database"}, "values": {"sites": {"Sn": {"isomer_shift_mm_per_s": 1.63, "quadrupole_splitting_mm_per_s": 0.85, "Vzz_1e21_V_per_m2": -9.5, "asymmetry": 0.69, "Vzz_axis": "at right angles to c", "contact_hyperfine_field_T": null}}}, "ground_state": {"method": "r²SCAN", "program": "dft", "energy_above_hull_meV_per_atom": 34, "magnetic_order": "ferromagnetic"}, "notes_on_the_results": {"notes": ["At Sn the calculation gives a contact hyperfine field of +12.1 T, counted as positive along the crystal's net spin moment.", "By Löwdin's projections, Sn's valence shell holds 1.28 s and 3.11 p electrons, of which the p orbital along the axis of Vzz holds 1.10 electrons, and the two across it 1.01 each on average. These counts move charge from anions to cations, so they compare only between sites with like neighbours, and to about 0.03 electron. In our tests an imbalance of under 0.2 electron followed the gradient poorly. In a few test crystals an s electron was worth about +3.6 mm/s of shift, and a p electron −0.4."]}, "run_times": {"this_property": ["r²SCAN single point with electric field gradients, 2 runs (18 atoms, spin-polarised): 76 s (704 k-points) and 1.7 min (324 k-points) on 16 vCPUs.", "r²SCAN single point (18 atoms, 324 k-points, spin-polarised): 2.7 min on 16 vCPUs (Intel Xeon).", "Together these used 91 vCPU-minutes."]}}